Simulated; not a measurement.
{"formula": "ScCuAu", "space_group": "I4mm", "property": "Mössbauer parameters", "of": {"nucleus": "197Au"}, "method": {"name": "r²SCAN", "program": "dft", "known_error": "Those of linear gold(I) were 11 to 38% too small, and those of square-planar gold(III) up to 1.9 mm/s off, most of all where the measured one is near zero."}, "notes": ["Spin–orbit coupling is left out, which can move the gradients at and beside Au. In our tests it moved some heavy elements' by next to nothing, and Bi's in Bi₂Se₃ by over half.", "The line was fitted to shifts from −1.47 to +2.45 mm/s, so one outside that range may be further off."], "values": {"sites": {"Au": {"isomer_shift_mm_per_s": null, "quadrupole_splitting_mm_per_s": -1.9, "Vzz_1e21_V_per_m2": -17.9, "asymmetry": 0, "Vzz_axis": "along c (along its bonds to Cu and Sc)"}}}, "structure": {"cell": {"a": 3.431, "c": 8.479}, "sites": [["Sc", "2a", 0, 0, 0], ["Cu", "2a", 0, 0, 0.3335], ["Au", "2a", 0, 0, 0.6683]], "relaxed_in": "r²SCAN", "starting_structure": "a calculated one from the Open Quantum Materials Database"}, "ground_state": {"method": "r²SCAN", "program": "dft", "energy_above_hull_meV_per_atom": 9, "magnetic_order": "none"}, "notes_on_the_results": {"notes": ["The parameters are for atoms at rest. Velocities are for the γ ray of 77.3 keV. The splitting has the sign of eQVzz, for the ground level's tabulated quadrupole moment Q of +547 mb (Stone, IAEA, INDC(NDS)-0833, 2021).", "At Au the isomer shift comes out as +5.15 mm/s.", "By Löwdin's projections in the DFT code, Au's d orbitals hold 9.61 electrons, and dxy + dx²−y² − (dxz + dyz)/2 − dz² is +0.03, with z along the axis of Vzz. These counts move charge from anions to cations, so they compare only between sites with like neighbours, and to about 0.03 electron. A positive imbalance makes Vzz more positive, but uneven p orbitals, which aren't counted, often outweigh it.", "The isomer shift is against a source in Pt, from the density at the nucleus by a straight line that is fitted to the measured shifts of 12 sites. It misses those by nearly a fifth of their range, so the shift isn't given as a value."]}, "run_times": {"this_property": ["r²SCAN single point with electric field gradients (3 atoms, 21,952 k-points): 70 s on 4 vCPUs (Intel Xeon).", "r²SCAN single point with electric field gradients on a coarser k-mesh as a check (3 atoms, 7,776 k-points): 28 s on 4 vCPUs (Intel Xeon).", "r²SCAN single point (3 atoms, 4,608 k-points): 21 s on 4 vCPUs (AMD EPYC).", "Together these used 7.9 vCPU-minutes."]}}